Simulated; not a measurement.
{"formula": "Mg2RhAu4", "space_group": "I4/mmm", "property": "optical response and colour of a metal", "method": {"name": "r²SCAN", "program": "dft", "known_error": "In our tests on 21 metals, its reflectance near 633 nm missed the measured one by 4 percentage points in the median, but by 19 to 28 in copper, TiN and AuAl₂, and in an earlier test by 38 in VN."}, "notes": ["The spectrum is that of independent particles, without local fields or spin–orbit coupling. The free electrons' damping isn't calculated, but taken as 0.1 eV. The transitions between bands are smeared by 0.1 eV, and their lifetimes, which would smooth peaks and dips, are left out.", "A reflectance is a flat surface's at normal incidence, and the colour is that of its mirror reflection in daylight. They and ε are means over polarisations. The film is free-standing and has that mean ε, and the sunlight is AM1.5G. The sphere is far smaller than the wavelength, and a value for a range is a mean over photon energy. The dip is the lowest clear local minimum from 390 to 750 nm, and its place is only rough.", "r²SCAN puts the filled d bands of Au too high, so any transitions from them begin too low, in a true metal by some tenths of an eV.", "The lowest plasmon is taken as the first energy at which ε₁ rises through zero with an ε₂ under 2, or under 5 if that zero is sharp. The strongest peak of energy loss can lie far higher. Over 8 eV ε₁ often grazes zero, so the plasmon can be many eV wide, and another zero could have counted. Its energy hasn't been tested against measurement."], "values": {"unscreened_plasma_energy_of_free_electrons_eV": 4.75, "least_unscreened_plasma_energy_over_polarisations_eV": 3.81, "polarisation_of_plasmon_and_onset": "across c", "lowest_plasmon_eV": 8.59, "interband_onset_eV": null, "reflectance_percent": {"450 nm": 58, "550 nm": 52, "633 nm": 60, "650 nm": 61}, "permittivity_at_633_nm": {"ε1": -6.7, "ε2": 17}, "dip_in_reflectance": {"wavelength_nm": 550, "reflectance_percent": 52}, "interband_ε2": {"0.5 eV": 54, "0.75 eV": 33, "1 eV": 30, "1.25 eV": 35, "1.5 eV": 30, "2 eV": 16, "3 eV": 13, "5 eV": 4.8}, "plasmonic_quality_−ε1/ε2_at_633_nm": 0.39, "colour_CIELAB": {"L*": 79, "a*": 5, "b*": -3, "C*": 6}, "sunlight_absorbed_by_an_opaque_piece_percent": 38, "daylight_through_a_10_nm_film_percent": 27, "width_of_hyperbolic_range_eV": 0.0, "absorption_of_a_small_sphere_in_water_um2_per_um3": {"400 to 700 nm": 16, "700 to 1350 nm": 4.6}, "mean_interband_ε2_from_800_to_2500_nm": 35}, "structure": {"cell": {"a": 5.544, "c": 8.207}, "sites": [["Mg", "4c", 0, 0.5, 0], ["Rh", "2a", 0, 0, 0], ["Au", "8f", 0.25, 0.25, 0.25]], "relaxed_in": "r²SCAN", "starting_structure": "a calculated one from the Alexandria database"}, "ground_state": {"method": "r²SCAN", "program": "dft", "energy_above_hull_meV_per_atom": 31, "magnetic_order": "none"}, "notes_on_the_results": {"notes": ["The free electrons' plasma energy is 4.75 eV (5.2 across c and 3.8 along c). The plasmon is given for light polarised across c, where the crystal conducts best. With the transitions between bands, the lowest plasmon lies at 8.59 eV, where that polarisation's ε₁ rises through zero and ε₂, with the free electrons' part, is 2.0.", "For light polarised across c, the ε₂ of the transitions between bands is already over 1 at 0.3 eV, the lowest energy that is looked at, so no onset is given. A clear window, in which it stays under 1 just above the plasmon, is looked for only where the plasmon lies under 5 eV.", "At 633 nm, depending on the polarisation, it reflects 62% across c and 55% along c, a contrast of 7 points.", "The absorption of a small sphere of it in water has no strong, clear peak between 0.5 and 5 eV, but rises to 97 μm² per μm³ by 5 eV. The sphere's plasmon needs ε₁ near −3.5 and a small ε₂.", "From 6.42 eV to 7.81 eV, ε₁ is negative for one polarisation and positive for another, and that is the widest of several such stretches. But to count as hyperbolic it has to be larger in size than ε₂ in both, and no such range is 0.05 eV wide. Within that stretch it comes nearest at 6.72 eV, where ε is −0.98 + 3.1i across c and 0.34 + 3.8i along c."]}, "run_times": {"this_property": ["r²SCAN single point with independent-particle optics (7 atoms, 8×8×8 k-mesh, 100 bands, k·p interpolation between the k-points): 58 s on 4 vCPUs (AMD EPYC)."]}}